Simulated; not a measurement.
{"formula": "Ga4Sb3As", "space_group": "I-42m", "property": "relaxed structure and formation energy", "method": {"name": "r²SCAN+rVV10", "program": "dft", "known_error": "On compounds with a large volume per atom in our tests, it missed measured formation enthalpies by 0.06 eV per atom and volumes by 1.7% on average."}, "notes": ["A learned potential took the relaxation's first steps, and DFT finished it. No distortion of lower symmetry was looked for, except any that an order of spins or orbitals brings, so the crystal may be unstable against one.", "The values with spin–orbit coupling rest on a further run, with no atom moved. All the others leave it out.", "The hull is built from a list of measured and predicted phases of these elements, in the same method. Most of those were relaxed by a learned potential and then loosely by DFT, which in a few left the potential's cell as it was.", "A label such as Sb1 counts that element's sites, in the structure's order.", "Our list of phases has no other structure of this formula, so none was compared.", "Without spin–orbit coupling, a narrow gap in r²SCAN+rVV10 of a compound of Sb, Te, Hg or Tl can be too wide as well as too narrow.", "With spin–orbit coupling a gap in r²SCAN+rVV10 is usually too narrow, so it needn't be nearer the real one than the gap without."], "caution": "Some of these results are doubtful; see the notes after them.", "structure": {"cell": {"a": 5.992, "c": 11.967}, "sites": [["Ga", "8i", 0.2371, 0.2371, 0.3794], ["Sb", "2a", 0, 0, 0], ["Sb", "4d", 0, 0.5, 0.25], ["As", "2b", 0, 0, 0.5]], "relaxed_in": "r²SCAN+rVV10", "before_relaxation": {"source": "a calculated one from the Open Quantum Materials Database", "space_group": "I-42m", "cell": {"a": 6.093, "c": 12.158}, "sites": [["Ga", "8i", 0.2373, 0.2373, 0.3796], ["Sb", "2a", 0, 0, 0], ["Sb", "4d", 0, 0.5, 0.25], ["As", "2b", 0, 0, 0.5]]}}, "values": {"formation_energy_eV_per_atom": -0.251, "energy_above_hull_meV_per_atom": 15, "cohesive_energy_eV_per_atom": 3.2, "band_gap_eV": 0.51, "gap_is_direct": true, "least_direct_gap_eV": 0.51, "density_g_per_cm3": 5.56, "volume_Å3_per_atom": 26.86, "magnetic_order": "none", "formation_energy_with_spin_orbit_eV_per_atom": -0.25, "band_gap_with_spin_orbit_eV": 0.32, "least_direct_gap_with_spin_orbit_eV": 0.32, "dimensions_of_bonding": 3, "is_polar": false, "nearest_neighbours_Å": {"Ga–As": 2.47, "Ga–Sb": 2.63}, "neighbours": {"Ga": "1 As at 2.47 Å and 3 Sb (2 at 2.63 and 1 at 2.65 Å)", "Sb1": "4 Ga at 2.65 Å [tetrahedron, angles 107 to 114°]", "Sb2": "4 Ga at 2.63 Å [tetrahedron]", "As": "4 Ga at 2.47 Å [AsGa₄ tetrahedron]"}, "lowest_mixture_of_other_formulas": [{"formula": "GaSb", "space_group": "F-43m", "share_of_atoms": 0.75, "formation_energy_eV_per_atom": -0.206, "structure_is_from": "the Materials Project"}, {"formula": "GaAs", "space_group": "F-43m", "share_of_atoms": 0.25, "formation_energy_eV_per_atom": -0.441, "structure_is_from": "the Materials Project"}], "energy_above_that_mixture_meV_per_atom": 15}, "measured": ["Measured on GaAs0.25Sb0.75 (alloy, F-43m): band gap 0.68 eV (polycrystal, 300 K, optical)."], "notes_on_the_results": {"notes": ["With a gap as narrow as this crystal's, r²SCAN+rVV10 can put the wrong valley lowest, as it does in Ge.", "The formation energy is relative to α-Ga, rhombohedral Sb and grey As.", "No moments survive from a start with parallel spins.", "The band gap is direct, at Γ."]}, "run_times": {"relaxation_and_ground_state": ["The learned potential PET-MAD, first guess at the structure, which DFT may not use (8 atoms): 11 s on 4 vCPUs (Intel Xeon).", "r²SCAN+rVV10 single point, 3 runs (8 atoms): from 10 s (75 k-points) to 34 s (75 k-points, spin-polarised) on 4 vCPUs (AMD EPYC), summing to 61 s.", "r²SCAN+rVV10 relaxation (8 atoms, 5×5×5 k-mesh, 5 steps): 64 s on 4 vCPUs (AMD EPYC).", "r²SCAN+rVV10 single point with band energies, 2 runs (8 atoms, 147 k-points): 16 s (bands at 3 k-points) and 36 s (bands at 70 k-points) on 4 vCPUs (AMD EPYC).", "r²SCAN+rVV10+SOC single point with band energies, 2 runs (8 atoms, 75 k-points): 21 s (bands at 9 k-points) and 65 s (with a search for the band edges) on 16 vCPUs (AMD EPYC).", "Together these used 35 vCPU-minutes."]}}